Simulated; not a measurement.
{"material": "amorphous Hf₂Y₂O₇ on InGaAs₂", "family": "amorphous insulators on silicon, germanium and other cubic channels", "design": {"channel": "InGaAs2", "host": "Hf", "guest": "Y", "share": 0.5, "nitrogen": 0}, "what": "one cell of amorphous Hf₂Y₂O₇", "formula": "Hf18Y18O63", "method": "Quenched from the melt with the learned potential PET-MAD, which also gave the vibrations, and relaxed with its cell in r²SCAN (our DFT code). The gap with vibrations is from one snapshot, so its difference from the gap at rest is noisy. A gap is at Γ. It passes over one filled level for every 20 anions, and up to as many empty ones that are spread over fewer than ten atoms. The optical permittivity is from r²SCAN in VASP.", "check_against_measurements": {"summary": "This method failed its check, against internal photoemission from one group on 12 channels and photoemission from seven groups on silicon. Between channels, a change in the insulator's conduction edge over the channel's valence edge was 0.68 eV off (root mean square), where 0.5 was allowed and predicting no change gives 0.70. A change of insulator was 0.69 eV off for electrons, against 0.64, and 0.87 for holes, against 0.92. Without silica, both were about twice as far off as predicting no change. Against internal photoemission, the conduction edges of insulators other than silica lay 0.5 eV too low on silicon, on average, and 0.5 eV too high on germanium. Barriers for holes were 0.7 eV too high on average, and Al₂O₃'s and HfO₂'s on silicon 0.9 to 2.3 eV too high. Nine of the alloy channels weren't compared, SiGe among them. The channel's gap, which the barrier for electrons subtracts, is unchecked, as are the density, the permittivity and the bonds.", "properties": {}}, "caveats": ["By our own rule, a cell is partly crystallised if its cations' strongest Bragg peak is over half a perfect crystal's. Glassy ones have 0.15 to 0.4 of it, and some lie between.", "The hybrid's gaps of these glasses can miss those of real films by about 2 eV either way. Silica's is 9.9 eV against a measured 8.9 (Afanas'ev and Stesmans, 2000)."], "quench_ps": 13.8, "partly_crystallised": false, "density_g_cm3": 7.058, "optical_permittivity_zz": 3.977, "gap_ev": {"r2scan": 4.405, "hse06": 5.434, "dielectric_dependent_pbe0": 6.195, "dielectric_dependent_pbe0_with_vibrations": 5.75}, "cations": {"Hf": {"anions_around": 6.056, "median_bond_angstrom": 2.078}, "Y": {"anions_around": 6.778, "median_bond_angstrom": 2.31}}, "largest_force_left_ev_angstrom": 0.034, "structure_from_learned_potential": {"lattice_angstrom": [[11.117, 0.0, 0.0], [0.0, 11.117, 0.0], [0.0, 0.0, 11.117]], "sites_fractional": [["Y", 0.8612, 0.5715, 0.1258], ["Y", 0.3655, 0.3711, 0.2401], ["O", 0.2188, 0.366, 0.0853], ["Hf", 0.8529, 0.1475, 0.6052], ["Hf", 0.5707, 0.5504, 0.3656], ["O", 0.184, 0.0623, 0.4558], ["Y", 0.7389, 0.0217, 0.8531], ["Hf", 0.6536, 0.9638, 0.3668], ["O", 0.5224, 0.2869, 0.6486], ["O", 0.1806, 0.7935, 0.7436], ["Y", 0.3513, 0.0257, 0.3416], ["O", 0.5107, 0.3807, 0.3756], ["O", 0.6612, 0.5199, 0.5216], ["Hf", 0.1099, 0.2254, 0.4125], ["O", 0.0721, 0.5643, 0.153], ["O", 0.1503, 0.3688, 0.8505], ["O", 0.9044, 0.5372, 0.3435], ["Y", 0.1099, 0.1926, 0.1214], ["O", 0.5478, 0.1169, 0.3108], ["O", 0.2654, 0.518, 0.321], ["Hf", 0.5678, 0.7739, 0.8541], ["Y", 0.7889, 0.8218, 0.637], ["O", 0.7382, 0.1413, 0.0149], ["O", 0.4773, 0.3102, 0.0873], ["O", 0.7702, 0.4506, 0.7658], ["O", 0.5151, 0.4273, 0.8779], ["O", 0.9479, 0.4767, 0.9519], ["O", 0.2539, 0.2026, 0.2876], ["Hf", 0.427, 0.1422, 0.7042], ["O", 0.3855, 0.8006, 0.9299], ["Y", 0.8582, 0.9426, 0.1334], ["O", 0.9428, 0.7453, 0.7565], ["Hf", 0.8324, 0.7239, 0.3629], ["O", 0.6139, 0.8926, 0.716], ["Hf", 0.861, 0.5995, 0.8322], ["Y", 0.5642, 0.1174, 0.0952], ["Y", 0.5998, 0.2385, 0.4732], ["Y", 0.3509, 0.3183, 0.9278], ["O", 0.0388, 0.8768, 0.5395], ["Hf", 0.0326, 0.9594, 0.3819], ["O", 0.7075, 0.0693, 0.5061], ["O", 0.6688, 0.9398, 0.1881], ["Y", 0.5014, 0.8066, 0.1337], ["Y", 0.8478, 0.4718, 0.5422], ["Hf", 0.13, 0.4981, 0.9899], ["Y", 0.0762, 0.6931, 0.6022], ["O", 0.9665, 0.1243, 0.4504], ["O", 0.2691, 0.227, 0.7155], ["O", 0.7845, 0.2942, 0.5162], ["O", 0.1176, 0.3889, 0.4888], ["O", 0.2958, 0.8094, 0.5216], ["O", 0.596, 0.9165, 0.9626], ["O", 0.1141, 0.6567, 0.4108], ["O", 0.8998, 0.931, 0.9442], ["O", 0.167, 0.9111, 0.9961], ["O", 0.4606, 0.1391, 0.8921], ["Y", 0.2126, 0.957, 0.6224], ["Hf", 0.2951, 0.6728, 0.8219], ["O", 0.4571, 0.6811, 0.7295], ["O", 0.1197, 0.6825, 0.9417], ["Y", 0.1397, 0.7743, 0.1363], ["O", 0.7017, 0.6745, 0.7638], ["O", 0.8794, 0.6776, 0.5298], ["O", 0.0937, 0.0112, 0.7778], ["O", 0.9359, 0.7626, 0.2059], ["O", 0.0436, 0.3174, 0.2723], ["O", 0.8481, 0.9128, 0.3546], ["O", 0.6782, 0.804, 0.4679], ["O", 0.3026, 0.5317, 0.9323], ["O", 0.4868, 0.8793, 0.3514], ["O", 0.8573, 0.9892, 0.6937], ["O", 0.9888, 0.2127, 0.9621], ["O", 0.4036, 0.9912, 0.1156], ["O", 0.1824, 0.8757, 0.3077], ["O", 0.4903, 0.5337, 0.1985], ["O", 0.2288, 0.1458, 0.9599], ["O", 0.015, 0.0399, 0.2078], ["Hf", 0.0847, 0.4966, 0.322], ["Hf", 0.0993, 0.1817, 0.8266], ["O", 0.4239, 0.0515, 0.5431], ["O", 0.7725, 0.1944, 0.764], ["O", 0.3534, 0.9781, 0.7619], ["O", 0.5723, 0.6621, 0.0015], ["Hf", 0.5638, 0.4853, 0.0416], ["O", 0.7017, 0.6445, 0.2678], ["Hf", 0.0448, 0.8584, 0.8641], ["Hf", 0.1354, 0.4088, 0.6734], ["Y", 0.4874, 0.8184, 0.5613], ["Hf", 0.3323, 0.9855, 0.9439], ["O", 0.0173, 0.246, 0.6727], ["O", 0.3239, 0.7327, 0.1936], ["O", 0.2305, 0.5592, 0.6822], ["O", 0.7293, 0.4313, 0.0629], ["Hf", 0.289, 0.703, 0.3686], ["O", 0.4501, 0.6508, 0.4432], ["O", 0.8274, 0.6844, 0.9804], ["Y", 0.815, 0.3081, 0.9196], ["Y", 0.586, 0.4862, 0.7072], ["O", 0.9926, 0.5138, 0.6797]]}, "structure_after_r2scan": {"lattice_angstrom": [[11.024, -0.105, -0.327], [-0.105, 11.149, 0.15], [-0.327, 0.15, 11.155]], "sites_fractional": [["Y", 0.8547, 0.5733, 0.1173], ["Y", 0.3545, 0.3757, 0.2406], ["O", 0.207, 0.3714, 0.0885], ["Hf", 0.8578, 0.1488, 0.606], ["Hf", 0.5648, 0.5485, 0.3607], ["O", 0.1814, 0.0644, 0.4642], ["Y", 0.7503, 0.0122, 0.8465], ["Hf", 0.6472, 0.9606, 0.369], ["O", 0.5406, 0.2963, 0.6529], ["O", 0.1915, 0.7878, 0.755], ["Y", 0.3493, 0.038, 0.3577], ["O", 0.5065, 0.378, 0.376], ["O", 0.6655, 0.5154, 0.5136], ["Hf", 0.106, 0.229, 0.4186], ["O", 0.0663, 0.5672, 0.1556], ["O", 0.1341, 0.3701, 0.856], ["O", 0.8991, 0.5362, 0.3351], ["Y", 0.1021, 0.1935, 0.1271], ["O", 0.546, 0.1175, 0.3095], ["O", 0.2642, 0.5211, 0.3271], ["Hf", 0.636, 0.7426, 0.8613], ["Y", 0.8168, 0.8324, 0.6174], ["O", 0.7329, 0.1265, 0.017], ["O", 0.4663, 0.3129, 0.0919], ["O", 0.7728, 0.4378, 0.7683], ["O", 0.5073, 0.4277, 0.8747], ["O", 0.9384, 0.4721, 0.9582], ["O", 0.2453, 0.2051, 0.2925], ["Hf", 0.4257, 0.1702, 0.7073], ["O", 0.3811, 0.817, 0.9282], ["Y", 0.8328, 0.9466, 0.1241], ["O", 0.9504, 0.744, 0.7477], ["Hf", 0.8256, 0.7199, 0.3531], ["O", 0.6487, 0.8776, 0.7212], ["Hf", 0.873, 0.5868, 0.8142], ["Y", 0.5561, 0.1261, 0.0981], ["Y", 0.5919, 0.2314, 0.4763], ["Y", 0.3365, 0.3251, 0.9293], ["O", 0.037, 0.8764, 0.5432], ["Hf", 0.029, 0.9633, 0.3822], ["O", 0.7128, 0.0558, 0.514], ["O", 0.647, 0.9367, 0.1928], ["Y", 0.4895, 0.8048, 0.1063], ["Y", 0.8521, 0.4699, 0.5313], ["Hf", 0.1213, 0.507, 0.9942], ["Y", 0.0855, 0.6903, 0.6035], ["O", 0.9626, 0.1251, 0.4468], ["O", 0.275, 0.2641, 0.7207], ["O", 0.7847, 0.2905, 0.5129], ["O", 0.1069, 0.3927, 0.4933], ["O", 0.305, 0.8015, 0.5379], ["O", 0.6504, 0.8814, 0.9686], ["O", 0.1154, 0.6583, 0.4113], ["O", 0.9086, 0.9216, 0.9493], ["O", 0.1678, 0.9095, 0.0024], ["O", 0.4509, 0.1532, 0.8962], ["Y", 0.22, 0.9502, 0.6265], ["Hf", 0.3253, 0.6772, 0.8229], ["O", 0.4839, 0.6728, 0.7407], ["O", 0.0772, 0.6885, 0.9536], ["Y", 0.1247, 0.7837, 0.1418], ["O", 0.7231, 0.6584, 0.7214], ["O", 0.89, 0.6757, 0.5181], ["O", 0.134, 0.0142, 0.794], ["O", 0.9148, 0.7606, 0.1931], ["O", 0.0397, 0.3192, 0.2739], ["O", 0.846, 0.909, 0.3522], ["O", 0.6817, 0.793, 0.4595], ["O", 0.292, 0.5448, 0.9391], ["O", 0.4788, 0.894, 0.3909], ["O", 0.8914, 0.9932, 0.7071], ["O", 0.9749, 0.2033, 0.9608], ["O", 0.4099, 0.9924, 0.0911], ["O", 0.1788, 0.8799, 0.3181], ["O", 0.4779, 0.5317, 0.1926], ["O", 0.2204, 0.1564, 0.9682], ["O", 0.0054, 0.0361, 0.2058], ["Hf", 0.0822, 0.4994, 0.3251], ["Hf", 0.0854, 0.1821, 0.834], ["O", 0.4224, 0.11, 0.5358], ["O", 0.7767, 0.1882, 0.7604], ["O", 0.373, 0.9946, 0.7498], ["O", 0.5455, 0.6524, 0.9903], ["Hf", 0.5548, 0.4781, 0.0432], ["O", 0.6914, 0.6378, 0.2568], ["Hf", 0.0462, 0.858, 0.8628], ["Hf", 0.1457, 0.4089, 0.6776], ["Y", 0.5087, 0.7956, 0.5724], ["Hf", 0.3187, 0.9939, 0.9275], ["O", 0.0227, 0.2411, 0.6667], ["O", 0.3185, 0.7441, 0.2011], ["O", 0.2415, 0.5588, 0.6856], ["O", 0.722, 0.4241, 0.0668], ["Hf", 0.2899, 0.7094, 0.3746], ["O", 0.4538, 0.6473, 0.4452], ["O", 0.7883, 0.6649, 0.948], ["Y", 0.8023, 0.3025, 0.9228], ["Y", 0.5905, 0.4831, 0.701], ["O", 0.9958, 0.5132, 0.6822]]}, "run_times": ["r²SCAN and HSE06 on the channel's crystal in our DFT code (8 atoms): 279 s on 16 vCPUs (AMD EPYC).", "melt, quench and vibrations of the glass with PET-MAD, 6 runs (99 atoms): 831 to 927 s each on 4 vCPUs (Intel Xeon).", "r²SCAN relaxation of the glass in our DFT code, 6 runs (99 atoms): 112 to 301 s each on 16 vCPUs (AMD EPYC, Intel Xeon).", "levels of the glass in our DFT code, once with HSE06 and twice with dielectric-dependent PBE0, 6 runs (99 atoms): 342 to 863 s each on 16 vCPUs (AMD EPYC, Intel Xeon).", "melt and quench of the insulator on the channel with PET-MAD, 10 runs (232 atoms): 540 to 1,072 s each on 16 vCPUs (AMD EPYC, Intel Xeon).", "r²SCAN relaxation of the stack in our DFT code, 10 runs (232 atoms): 358 to 1,232 s each on 16 vCPUs (AMD EPYC, Intel Xeon)."]}